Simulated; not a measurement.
{"material": "amorphous SiO₂/largely crystalline HfO₂ with an oxide layer of 75% Mo and 25% La", "family": "dipole layers between amorphous silica and largely crystalline hafnia", "design": {"dopant": "Mo", "codopant": "La", "share": 25}, "added_cations_1e14_per_cm2": {"La": 1.81, "Mo": 5.44}, "method": "Learned potentials made this structure. NEP89 quenched the two films, and PET-MAD relaxed them, and then, with every mass set to 25 u, melted the middle of the stack at 5000 K, held it at 3200 K for 4.5 ps, cooled it to 1400 K in 9 ps and then to 100 K, and relaxed it. r²SCAN at 500 eV (PAW, Γ point, dipole correction) then relaxed it for up to 12 steps, towards 0.12 eV/Å. Atoms tagged 0 stayed where the potentials put them, and those tagged 2 moved as one body. The undoped stacks' and crystalline oxides' values were calculated beforehand in the DFT code, with the same PAW files. A threshold shift is the vacuum step of a blank, which is the same stack with a layer of HfO₂, less this stack's.", "check_against_measurements": "This method missed its check: for six elements, differences between mean shifts were 0.32 V off, where 0.25 was allowed and predicting no change gives 0.44. That supports a large change's direction, and not its size. The other quantities are unchecked. No measured shift was compared for Mo.", "limits": "There is no silicon channel, gate metal or fixed charge, and the layer was put at the interface by hand. The potentials have no explicit long-range electrostatics. PET-MAD's energies favour large dipoles more than r²SCAN's do, so it probably exaggerates differences between layers. The slab's free faces can set its gap. The melt's height is fixed by an assumed volume for each oxide, which the added thickness mostly repeats.", "note": "This is one small glass. Its step scatters from glass to glass by 0.6 to 1.2 V, depending on the layer, so only the mean of many is a prediction. A state's shares are as the DFT code divides it among the atoms, and another division would give other shares.", "zero_of_the_shifts": "The blank only adds HfO₂ to HfO₂, which should shift nothing, yet its vacuum step lies 0.26 ± 0.05 V from that of the stack with no layer, for an unknown cause. So the zero of these shifts is unsure by about that much, and those from the blank were mostly more negative than the measured ones.", "threshold_shift_of_all_cells_V": {"mean": -0.326, "standard_error": 0.084, "cells": 125, "mean_from_the_stack_with_no_layer": -0.053}, "r2SCAN": {"vacuum_step_hafnia_less_silica_eV": -0.99, "slab_gap_eV": 3.012, "highest_filled_state_shares": {"O": 0.95, "Si": 0.0, "Hf": 0.05, "Mo": 0.0, "La": 0.0}, "lowest_empty_state_shares": {"O": 0.41, "Si": 0.01, "Hf": 0.02, "Mo": 0.56, "La": 0.01}, "threshold_shift_V": -0.56, "largest_force_left_eV_per_angstrom": 0.1, "dopants": {"La": {"effective_coordination_number": 5.15, "oxygen_bond_angstrom": 2.385, "share_of_its_oxygens_on_Si": 0.6, "share_of_its_oxygens_on_Hf": 0.0}, "Mo": {"effective_coordination_number": 4.03, "oxygen_bond_angstrom": 1.79, "share_of_its_oxygens_on_Si": 0.19, "share_of_its_oxygens_on_Hf": 0.44}}, "Si_O_Si_bridges": 44, "oxygens_on_one_Si": 8, "O_O_bonds": 0}, "structure_from_the_learned_potentials": {"cell_angstrom": [10.5, 10.5, 31.0], "elements": "O O Si O O O O O O O Si O O O Si Si O O Si Si O O Si Si O O Si O Si Si O Si Si Si Si Si O Si Si O Si O Si O O O O O Si O O O O O O Si O O O O O O O Si O O Si O O O O O Hf O O Hf O O O O O Hf Hf Hf O Hf O O O O Hf O O O Hf O O Hf Hf O O O O O O O Hf O O O Hf Hf Hf O O O O O O O O Hf O O O Hf Hf Hf O Hf O Hf O O Hf O O O O Hf Hf Hf O O O O O O O O O O Mo O La O O O O O O O Mo Mo La O O Mo O Mo O Mo O", "tags": "01011101001011010000100101111100011100000000010100001111011111011111100021121221221111222221221111221121121221112112212122112112122221121122122111111111111111111111111111111", "positions_angstrom": [[8.918, 8.432, 8.593], [3.179, 0.377, 12.411], [9.775, 1.052, 7.36], [7.803, 10.031, 10.374], [9.619, 8.221, 11.143], [5.595, 0.333, 11.349], [4.837, 8.443, 8.191], [8.403, 7.218, 13.384], [6.283, 1.078, 8.807], [0.777, 1.049, 6.772], [4.58, 7.363, 13.36], [5.702, 6.305, 5.763], [0.726, 0.552, 11.352], [4.883, 6.606, 10.166], [7.134, 6.383, 6.635], [1.7, 1.044, 12.604], [3.78, 4.45, 5.508], [2.109, 9.531, 5.647], [1.842, 8.138, 6.489], [5.511, 2.351, 8.161], [5.348, 7.99, 14.599], [2.535, 3.349, 7.462], [4.111, 5.93, 6.159], [7.948, 3.776, 10.628], [6.579, 3.515, 7.939], [9.132, 9.618, 13.303], [0.508, 1.517, 10.072], [9.867, 5.001, 14.165], [9.662, 8.182, 12.777], [8.4, 8.52, 10.133], [4.159, 5.885, 7.783], [8.142, 3.76, 7.661], [2.794, 3.078, 9.031], [8.713, 3.825, 13.581], [1.393, 3.787, 11.383], [8.582, 6.051, 14.503], [8.94, 2.442, 7.06], [2.239, 0.499, 6.345], [9.228, 8.556, 7.003], [8.087, 7.658, 6.233], [5.133, 6.892, 8.626], [8.111, 5.044, 6.636], [3.501, 2.99, 6.197], [4.367, 2.756, 9.23], [4.866, 2.257, 6.687], [1.151, 5.132, 12.22], [2.849, 6.98, 5.84], [6.707, 4.82, 10.734], [3.508, 9.333, 8.521], [3.264, 0.193, 7.627], [6.653, 6.576, 8.177], [2.259, 8.384, 8.058], [7.231, 7.502, 10.69], [1.994, 2.645, 12.373], [0.498, 7.507, 13.314], [4.155, 10.028, 11.498], [0.204, 7.961, 6.545], [2.37, 4.189, 10.122], [7.454, 2.212, 10.763], [5.609, 6.357, 12.586], [4.528, 8.664, 12.291], [0.142, 3.005, 10.639], [8.663, 4.085, 9.172], [6.804, 0.799, 10.315], [3.509, 9.71, 10.069], [8.772, 4.077, 11.978], [6.188, 6.296, 11.089], [1.954, 1.728, 9.374], [1.688, 4.228, 17.439], [9.102, 10.183, 6.75], [2.8, 1.732, 5.415], [9.939, 0.973, 8.979], [10.391, 8.058, 25.159], [5.036, 0.109, 21.99], [1.712, 10.333, 21.84], [6.891, 2.81, 25.161], [3.143, 7.444, 21.034], [1.644, 4.103, 25.533], [3.391, 1.334, 23.772], [8.656, 1.445, 17.835], [10.39, 9.309, 23.575], [3.391, 2.808, 25.159], [0.131, 5.794, 17.363], [10.181, 9.424, 21.409], [2.901, 9.862, 19.571], [3.556, 9.329, 21.515], [8.641, 1.664, 25.585], [3.391, 6.585, 23.773], [6.892, 6.584, 23.773], [8.64, 9.353, 25.533], [8.642, 5.472, 24.06], [8.649, 0.151, 22.005], [10.392, 6.587, 23.769], [1.64, 1.662, 25.583], [1.693, 6.312, 20.222], [0.229, 7.541, 20.934], [7.028, 3.269, 19.239], [4.965, 6.559, 20.263], [3.391, 8.059, 25.16], [5.141, 1.662, 25.585], [7.748, 9.226, 15.683], [5.117, 5.292, 21.929], [10.391, 1.336, 23.773], [7.37, 8.734, 18.353], [5.457, 8.326, 21.037], [5.142, 6.912, 25.585], [8.875, 6.609, 20.324], [6.89, 9.308, 23.577], [10.39, 4.06, 23.579], [8.632, 2.964, 20.997], [6.882, 9.8, 21.355], [6.946, 4.125, 21.335], [6.892, 8.057, 25.16], [10.428, 5.147, 19.932], [0.053, 2.556, 19.593], [5.137, 4.103, 25.534], [8.638, 4.104, 25.535], [9.22, 6.898, 18.362], [6.891, 1.335, 23.773], [1.693, 1.428, 17.799], [8.644, 6.912, 25.585], [5.141, 0.222, 24.06], [5.375, 2.872, 21.143], [9.904, 9.331, 17.153], [3.391, 4.059, 23.575], [3.467, 3.661, 21.373], [10.479, 3.775, 21.446], [1.64, 0.223, 24.058], [1.656, 5.087, 21.927], [5.141, 5.473, 24.061], [5.14, 9.353, 25.533], [8.64, 0.224, 24.06], [6.891, 4.058, 23.577], [3.474, 2.105, 19.807], [5.431, 1.868, 19.219], [1.639, 9.353, 25.531], [0.219, 2.619, 15.825], [8.718, 5.311, 21.948], [3.391, 9.307, 23.576], [10.391, 2.808, 25.161], [1.575, 1.153, 19.958], [1.64, 5.473, 24.061], [1.64, 6.912, 25.585], [2.797, 9.115, 16.698], [2.027, 4.362, 14.651], [1.094, 0.65, 14.004], [6.907, 5.822, 20.101], [8.771, 6.622, 16.001], [8.714, 2.316, 14.022], [4.54, 7.637, 18.473], [1.481, 6.769, 18.335], [5.222, 3.645, 14.612], [5.037, 2.274, 15.551], [8.342, 8.375, 21.006], [6.722, 9.505, 13.645], [7.547, 4.818, 14.246], [5.448, 2.648, 17.258], [3.194, 2.032, 15.582], [0.067, 10.387, 19.806], [9.276, 4.106, 17.734], [0.953, 6.432, 15.635], [3.13, 6.687, 13.633], [1.487, 5.856, 13.983], [8.826, 2.803, 18.838], [9.691, 0.503, 15.148], [6.648, 0.523, 19.871], [4.86, 0.132, 17.841], [3.796, 9.234, 18.042], [1.651, 2.568, 21.514], [1.748, 2.699, 16.573], [5.906, 0.927, 14.805], [8.468, 8.364, 17.106], [3.456, 5.074, 19.928]]}, "structure_after_r2SCAN": {"cell_angstrom": [10.5, 10.5, 31.0], "elements": "O O Si O O O O O O O Si O O O Si Si O O Si Si O O Si Si O O Si O Si Si O Si Si Si Si Si O Si Si O Si O Si O O O O O Si O O O O O O Si O O O O O O O Si O O Si O O O O O Hf O O Hf O O O O O Hf Hf Hf O Hf O O O O Hf O O O Hf O O Hf Hf O O O O O O O Hf O O O Hf Hf Hf O O O O O O O O Hf O O O Hf Hf Hf O Hf O Hf O O Hf O O O O Hf Hf Hf O O O O O O O O O O Mo O La O O O O O O O Mo Mo La O O Mo O Mo O Mo O", "tags": "01011101001011010000100101111100011100000000010100001111011111011111100021121221221111222221221111221121121221112112212122112112122221121122122111111111111111111111111111111", "positions_angstrom": [[8.918, 8.432, 8.593], [3.222, 0.415, 12.385], [9.775, 1.052, 7.36], [7.766, 10.045, 10.376], [9.693, 8.421, 11.119], [5.614, 0.51, 11.342], [4.837, 8.443, 8.191], [8.568, 7.56, 13.425], [6.283, 1.078, 8.807], [0.777, 1.049, 6.772], [4.777, 7.497, 13.309], [5.702, 6.305, 5.763], [0.751, 0.638, 11.39], [4.932, 6.652, 10.181], [7.134, 6.383, 6.635], [1.788, 1.159, 12.582], [3.78, 4.45, 5.508], [2.109, 9.531, 5.647], [1.842, 8.138, 6.489], [5.511, 2.351, 8.161], [5.517, 8.125, 14.563], [2.535, 3.349, 7.462], [4.111, 5.93, 6.159], [7.984, 3.836, 10.651], [6.579, 3.515, 7.939], [9.283, 9.93, 13.268], [0.491, 1.564, 10.088], [10.054, 5.378, 14.115], [9.805, 8.49, 12.744], [8.436, 8.566, 10.13], [4.159, 5.885, 7.783], [8.142, 3.76, 7.661], [2.794, 3.078, 9.031], [8.833, 4.233, 13.617], [1.424, 3.882, 11.342], [8.828, 6.453, 14.589], [8.94, 2.442, 7.06], [2.239, 0.499, 6.345], [9.228, 8.556, 7.003], [8.087, 7.658, 6.233], [5.133, 6.892, 8.626], [8.111, 5.044, 6.636], [3.501, 2.99, 6.197], [4.367, 2.756, 9.23], [4.866, 2.257, 6.687], [1.226, 5.258, 12.145], [2.849, 6.98, 5.84], [6.681, 4.807, 10.696], [3.508, 9.333, 8.521], [3.264, 0.193, 7.627], [6.653, 6.576, 8.177], [2.259, 8.384, 8.058], [7.358, 7.46, 10.662], [2.086, 2.749, 12.299], [0.662, 7.765, 13.191], [4.235, 10.114, 11.471], [0.204, 7.961, 6.545], [2.366, 4.244, 10.052], [7.564, 2.244, 10.784], [5.765, 6.436, 12.58], [4.752, 8.792, 12.249], [0.141, 3.067, 10.66], [8.663, 4.085, 9.172], [6.842, 0.867, 10.311], [3.565, 9.739, 10.065], [8.768, 4.314, 11.992], [6.26, 6.315, 11.062], [1.936, 1.751, 9.38], [2.072, 4.784, 17.256], [9.102, 10.183, 6.75], [2.8, 1.732, 5.415], [9.939, 0.973, 8.979], [10.993, 8.804, 25.116], [5.635, 0.846, 21.953], [2.309, 11.082, 21.807], [7.493, 3.556, 25.118], [3.716, 8.192, 20.965], [2.246, 4.85, 25.49], [3.993, 2.081, 23.729], [9.124, 2.077, 17.892], [10.991, 10.056, 23.532], [3.993, 3.555, 25.116], [0.637, 6.37, 17.347], [10.781, 10.154, 21.367], [3.498, 10.595, 19.532], [4.154, 10.063, 21.483], [9.243, 2.411, 25.543], [3.993, 7.332, 23.731], [7.494, 7.331, 23.73], [9.242, 10.1, 25.49], [9.243, 6.219, 24.018], [9.246, 0.895, 21.953], [10.994, 7.334, 23.727], [2.242, 2.409, 25.541], [2.282, 7.037, 20.147], [0.817, 8.271, 20.86], [7.554, 4.006, 19.2], [5.553, 7.312, 20.212], [3.993, 8.805, 25.118], [5.743, 2.409, 25.542], [7.97, 9.543, 15.721], [5.691, 6.048, 21.887], [10.992, 2.082, 23.73], [7.77, 9.261, 18.451], [6.038, 9.063, 21.018], [5.744, 7.659, 25.542], [9.463, 7.34, 20.318], [7.492, 10.055, 23.534], [10.992, 4.806, 23.536], [9.179, 3.708, 20.974], [7.478, 10.538, 21.31], [7.504, 4.87, 21.296], [7.494, 8.804, 25.117], [11.017, 5.857, 19.872], [0.586, 3.249, 19.597], [5.739, 4.85, 25.491], [9.24, 4.851, 25.492], [9.722, 7.512, 18.335], [7.493, 2.082, 23.731], [2.284, 2.12, 17.808], [9.245, 7.659, 25.543], [5.743, 0.969, 24.018], [5.945, 3.62, 21.116], [10.173, 9.932, 17.11], [3.993, 4.805, 23.532], [4.048, 4.409, 21.331], [11.059, 4.511, 21.401], [2.242, 0.969, 24.015], [2.24, 5.838, 21.87], [5.743, 6.219, 24.018], [5.742, 10.099, 25.491], [9.242, 0.97, 24.017], [7.493, 4.804, 23.534], [4.066, 2.825, 19.786], [5.996, 2.603, 19.152], [2.241, 10.1, 25.488], [0.549, 2.912, 15.877], [9.32, 6.047, 21.911], [3.993, 10.054, 23.533], [10.993, 3.555, 25.118], [2.158, 1.892, 19.924], [2.242, 6.22, 24.018], [2.242, 7.659, 25.543], [3.383, 9.862, 16.642], [2.187, 4.618, 14.568], [1.248, 0.873, 14.032], [7.488, 6.568, 20.084], [9.148, 7.094, 16.026], [8.875, 2.757, 14.132], [5.067, 8.344, 18.424], [2.006, 7.4, 18.235], [5.637, 3.882, 14.392], [5.443, 2.654, 15.51], [8.94, 9.108, 20.992], [6.859, 9.711, 13.699], [7.762, 5.243, 14.391], [5.932, 3.275, 17.135], [3.6, 2.463, 15.51], [0.684, 11.087, 19.757], [9.79, 4.722, 17.707], [1.292, 6.797, 15.503], [3.289, 6.877, 13.474], [1.639, 6.11, 13.852], [9.346, 3.455, 18.851], [9.826, 0.925, 15.12], [7.204, 1.266, 19.831], [5.468, 0.814, 17.776], [4.36, 9.956, 18.002], [2.237, 3.326, 21.473], [2.13, 3.221, 16.434], [6.273, 1.225, 14.864], [8.816, 8.856, 17.166], [4.046, 5.811, 19.872]]}, "run_times": ["melt and quench of 2 cells with the learned potential PET-MAD, 64 runs (173 atoms): 2,351 to 5,609 s each on 4 vCPUs (AMD EPYC, Intel Xeon).", "r²SCAN relaxation, 127 runs (173 atoms): 161 to 933 s each on 16 vCPUs (AMD EPYC, Intel Xeon).", "HSE06 single point, 4 runs (173 atoms): 524 to 1,061 s each on 16 vCPUs (AMD EPYC, Intel Xeon)."]}